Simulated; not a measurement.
{"formula": "Sc2Mg3AgAu2", "space_group": "P-4m2", "property": "relaxed structure and formation energy", "method": {"name": "r²SCAN", "program": "our DFT code", "known_error": "On alloys and other crystals with few anions or none in our tests, it missed measured formation enthalpies by 0.05 eV per atom and volumes by 1.5% on average. Its competing phases and elements may have used any of our builds. Put on one zero, their energies agreed within 0.13 meV per atom in nine of ten, but about one magnetic run in fifty ended in another state."}, "notes": ["A learned potential took the relaxation's first steps, and DFT finished it. No distortion of lower symmetry was looked for, except any that an order of spins or orbitals brings, so the crystal may be unstable against one.", "The values with spin–orbit coupling rest on a further run, with no atom moved. All the others leave it out. In our tests on six compounds, our DFT code and VASP differed by 0.01 eV per atom on average in the coupling's effect on the formation energy.", "The hull is built from a list of measured and predicted phases of these elements, in the same method. Most of those were relaxed by a learned potential and then loosely by DFT, which in a few left the potential's cell as it was.", "In our tests the cohesive energies of 22 transition metals missed by 0.4 eV per atom on average, and a compound carries its elements' errors in proportion.", "The states at the Fermi level are averaged over about 0.1 eV.", "A label such as Mg1 counts that element's sites, in the structure's order.", "The formation energy is relative to hcp Sc (ferromagnetic in r²SCAN, unlike the real metal; the moments lower that metal by about 40 meV per Sc atom), hcp Mg, fcc Ag and fcc Au.", "Our list of phases has no other structure of this formula, so none was compared."], "structure": {"cell": {"a": 4.742, "c": 6.718}, "sites": [["Sc", "2g", 0, 0.5, 0.2603], ["Mg", "1a", 0, 0, 0], ["Mg", "2g", 0, 0.5, 0.7447], ["Ag", "1c", 0.5, 0.5, 0.5], ["Au", "1b", 0.5, 0.5, 0], ["Au", "1d", 0, 0, 0.5]], "relaxed_in": "r²SCAN", "before_relaxation": {"source": "a calculated one from the Open Quantum Materials Database", "space_group": "P-4m2", "cell": {"a": 4.77, "c": 6.747}, "sites": [["Sc", "2g", 0, 0.5, 0.2573], ["Mg", "1a", 0, 0, 0], ["Mg", "2g", 0, 0.5, 0.7443], ["Ag", "1c", 0.5, 0.5, 0.5], ["Au", "1b", 0.5, 0.5, 0], ["Au", "1d", 0, 0, 0.5]]}}, "values": {"formation_energy_eV_per_atom": -0.497, "energy_above_hull_meV_per_atom": 56, "cohesive_energy_eV_per_atom": 3.36, "band_gap_eV": 0.0, "states_at_fermi_level_per_eV_per_atom": 0.5, "unenhanced_sommerfeld_coefficient_mJ_per_K2_per_mol_of_atoms": 1.17, "density_g_per_cm3": 7.31, "volume_Å3_per_atom": 18.88, "magnetic_order": "none", "formation_energy_with_spin_orbit_eV_per_atom": -0.515, "band_gap_with_spin_orbit_eV": 0.0, "states_at_fermi_level_with_spin_orbit_per_eV_per_atom": 0.48, "dimensions_of_bonding": 3, "is_polar": false, "nearest_neighbours_Å": {"Sc–Ag": 2.87, "Sc–Au": 2.87, "Mg–Ag": 2.89, "Mg–Au": 2.89, "Mg–Mg": 2.93}, "neighbours": {"Sc": "2 Ag at 2.87 Å, 4 Au (2 at 2.87 and 2 at 2.95 Å) and 7 Mg (2 at 2.95, 1 at 3.25 and 4 at 3.35 Å)", "Mg1": "4 Mg at 2.93 Å, 4 Sc at 2.95 Å and 6 Au (4 at 3.35 and 2 at 3.36 Å)", "Mg2": "2 Ag at 2.89 Å, 4 Au (2 at 2.89 and 2 at 2.93 Å), 2 Mg at 2.93 Å and 5 Sc (1 at 3.25 and 4 at 3.35 Å)", "Ag": "4 Sc at 2.87 Å, 4 Mg at 2.89 Å and 6 Au (4 at 3.35 and 2 at 3.36 Å)", "Au1": "8 Mg (4 at 2.93 and 4 at 3.35 Å), 4 Sc at 2.95 Å and 2 Ag at 3.36 Å", "Au2": "4 Sc at 2.87 Å, 6 Mg (4 at 2.89 and 2 at 3.36 Å) and 4 Ag at 3.35 Å"}, "lowest_mixture_of_other_formulas": [{"formula": "ScMgAu", "space_group": "Pnma", "share_of_atoms": 0.75, "formation_energy_eV_per_atom": -0.667, "structure_is_from": "OQMD"}, {"formula": "MgAg", "space_group": "Pm-3m", "share_of_atoms": 0.25, "formation_energy_eV_per_atom": -0.211, "structure_is_from": "the Materials Project"}], "energy_above_that_mixture_meV_per_atom": 56}, "notes_on_the_results": {"notes": ["No lower state came from starting with parallel or opposed spins."]}, "run_times": {"relaxation_and_ground_state": ["The learned potential PET-MAD, first guess at the structure, which DFT may not use (8 atoms): 12 s on 4 vCPUs (AMD EPYC).", "Our DFT code, r²SCAN single point, 10 runs: from 9 s (8 atoms, 216 k-points, light settings) to 46 s (16 atoms, 128 k-points, spin-polarised, light settings) on 4 vCPUs (AMD EPYC), summing to 3.8 min.", "Our DFT code, r²SCAN single point, 2 runs (16 atoms, spin-polarised, light settings): 16 s (108 k-points) and 20 s (128 k-points) on 16 vCPUs (AMD EPYC).", "Our DFT code, r²SCAN relaxation (8 atoms, 256 k-points, 6 steps): 29 s on 4 vCPUs (AMD EPYC).", "Our DFT code, r²SCAN single point with band energies (8 atoms, 294 k-points, bands at 157 k-points): 26 s on 4 vCPUs (AMD EPYC).", "Our DFT code, r²SCAN single point with density of states (8 atoms, 108 k-points, 864-point k-mesh for the density of states): 20 s on 4 vCPUs (AMD EPYC).", "Our DFT code, r²SCAN+SOC single point with density of states (8 atoms, 108 k-points, 864-point k-mesh for the density of states): 17 s on 16 vCPUs (AMD EPYC).", "Together these used 35 vCPU-minutes."]}}